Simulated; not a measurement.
{"formula": "Fe3AlC", "space_group": "R-3m", "property": "magnetocrystalline anisotropy and orbital moments", "method": {"name": "r²SCAN with spin–orbit coupling, in the projected form, by second variation, summed by tetrahedra, without the spins' canting", "program": "dft", "known_error": "On 20 ferromagnetic metals in our tests, given their measured structures and orders, it had the measured easy direction for 16 and the anisotropy constant within a factor of two for 10, but another order can reverse its sign. r²SCAN has no unique form for spins that can tilt. On 60 random magnets with small cells, in the DFT code but with smearing, older PAW data and coarser k-meshes, the spin–orbit part in its multicollinear form, which we trust less, differed from the projected form's by a median of 21%, and had the other sign for 6."}, "notes": ["The remaining notes are on the crystal's structure and ground state.", "r²SCAN puts the magnetic metals Cr, Fe and Co too low in energy beside many of their compounds, so one that has been made can seem unstable, most of all where that element is among its competing phases.", "r²SCAN can give a metal moments that are too large, or that the real one lacks, and can choose the wrong order."], "structure": {"cell": {"a": 5.304, "c": 6.837}, "sites": [["Fe", "9d", 0.5, 0, 0.5], ["Al", "3b", 0, 0, 0.5], ["C", "3a", 0, 0, 0]], "relaxed_in": "r²SCAN", "starting_structure": "a calculated one from the Materials Project"}, "values": {"anisotropy_constant_MJ_per_m3": 0.74, "anisotropy_energy_meV_per_magnetic_atom": 0.086, "easy_axis": "c", "direction_is_clear_of_the_k_point_error": true, "orbital_moments_μB": {"spins along c": {"Fe": 0.059, "Al": -0.003}, "spins along a": {"Fe": 0.055, "Al": 0.001}}}, "ground_state": {"method": "r²SCAN", "program": "dft", "energy_above_hull_meV_per_atom": 114, "magnetic_order": "antiferromagnetic"}, "notes_on_the_results": {"notes": ["In the calculated order, spins are parallel out to 2.65 Å, and opposed in all of the Fe–Fe pairs at 2.75 Å and in all at 3.82 Å. The real crystal's pattern can be another.", "Spin–orbit coupling is added to the collinear state by second variation. In r²SCAN the spin moments within atomic spheres are Fe ±2.13 μB.", "The easy axis is c. Spins at right angles to it, along a, cost 0.086 meV per magnetic atom more, so K = 0.74 MJ/m³, to within about 0.03 from the k-points and how they are summed.", "In meV per magnetic atom, the energy along a less that along c is made of +0.164 from spin–orbit coupling in second variation with smearing, −0.006 from removing the smearing and −0.072 from the dipolar fields between the atoms (without a sample's shape). Half the change in each element's spin–orbit energy is Fe +0.162, Al +0.000, C +0.001. That splits what two elements cause together equally between them, and would add up to the first part if second order were exact.", "Orbital moments are means over a site's atoms, projected on orthogonalised (Löwdin) atomic orbitals, in second variation, and positive where parallel to the atom's spin.", "The dipolar part is summed over the spin density of the run without spin–orbit coupling. It leaves out each atom's field on itself, taking an atom to be all the points that lie nearest to it. With touching spheres as the atoms, it would be −0.066 meV per magnetic atom, in place of −0.072.", "In its projected form, r²SCAN sees the spin density only along the direction that is being tested, so a tilt of the spins away from that direction has no exchange field. Symmetry lets the spins cant when they lie along some of these directions. The projected form leaves out the energy of that canting, which can exceed the whole anisotropy, and reverse its sign.", "The finest k-mesh has 2,744 points. The directions' energies are summed on it by tetrahedra, which have no smearing but converge more slowly with the k-mesh. The density, the spin and orbital moments and the elements' shares have a Gaussian smearing of 0.1 eV. The PAW data and the cutoff, of 561 eV, are the defaults of the DFT code.", "The anisotropy is for 0 K, and includes the dipolar energy. We haven't tested the orbital moments against measurements. The anisotropy belongs to the distorted crystal, and can be quite different in space group Pm-3m, with which the relaxation began.", "The remaining notes are on the crystal's structure and ground state.", "The crystal's relaxation began in space group Pm-3m with 5 atoms in the primitive cell, and didn't keep that symmetry."]}, "run_times": {"this_property": ["r²SCAN single point (10 atoms, 7×7×7 k-mesh, spin-polarised): 18 s on 4 vCPUs (Intel Xeon).", "NumPy and SciPy, dipolar sum over the spin density: 7 s on 4 vCPUs (Intel Xeon).", "r²SCAN single point with force-theorem magnetic anisotropy, continued from the converged state (10 atoms, 7×7×7 k-mesh, 14×14×14 k-mesh for the non-self-consistent bands, spin-polarised): 4.4 min on 4 vCPUs (Intel Xeon).", "Together these used 19 vCPU-minutes."]}}